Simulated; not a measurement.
{"formula": "NiWO4", "space_group": "P2/c", "property": "the electronic and static permittivities, Born charges and optical vibrations at Γ", "method": {"name": "the dielectric response, starting from the crystal as relaxed in r²SCAN0", "program": "our DFT code", "run_in": "r²SCAN, with HSE06's ε∞", "as_run": ["A magnet's response isn't set up here in r²SCAN0, so the crystal was relaxed again in r²SCAN. Its cell is then 0.5% larger, and its gap on the k-mesh is 2.18 eV."], "in_general": "Perturbation theory gives the electronic permittivity and, except in most magnets, the Born charges. Where it can't take the ground state's functional, another stands in. Harmonic vibrations give the ions' part. Against measurements, r²SCAN's electronic permittivity was typically 5% off (HSE06's 2%), at worst 31% high or 66% low, and the top frequency 3%. Across 120 crystals, r²SCAN's static permittivity was typically 4% off below 20, and 21% above. Our DFT code gives the electrons' response and force constants. A repeat uses VASP. Our own scripts take slopes where runs give only forces or Berry phases, impose symmetry and sum rules, find the modes, and apply Gonze and Lee's formulas.", "caveats": ["Our DFT code calculated the vibrations at Γ and the Born charges in r²SCAN, from the forces and the Berry phases with atoms moved, for the relaxed crystal, in its magnetic order. Perturbation theory here doesn't take that functional with spin, so the electronic permittivity is HSE06's, on the same structure. In our tests HSE06's electronic permittivity was 5% below the measured one in MnO, and 7 to 25% below PBEsol+U's in four oxides."]}, "notes": ["A magnet's response isn't set up here in r²SCAN0, so the crystal was relaxed again in r²SCAN. Its cell is then 0.5% larger, and its gap on the k-mesh is 2.18 eV.", "Our DFT code calculated the vibrations at Γ and the Born charges in r²SCAN, from the forces and the Berry phases with atoms moved, for the relaxed crystal, in its magnetic order. Perturbation theory here doesn't take that functional with spin, so the electronic permittivity is HSE06's, on the same structure. In our tests HSE06's electronic permittivity was 5% below the measured one in MnO, and 7 to 25% below PBEsol+U's in four oxides."], "structure": {"cell": {"a": 4.592, "b": 5.643, "c": 4.878, "beta": 89.91}, "sites": [["Ni", "2e", 0, 0.1599, 0.25], ["W", "2f", 0.5, 0.6809, 0.25], ["O", "4g", 0.2431, 0.1232, 0.5977], ["O", "4g", 0.2817, 0.3923, 0.0671]], "relaxed_in": "r²SCAN0", "starting_structure": "a measured one from the Crystallography Open Database"}, "values": {"electronic_permittivity": "4.99 (in HSE06, on the structure from r²SCAN)", "static_permittivity": 14.9, "refractive_index": "2.233 (in HSE06, on the structure from r²SCAN)", "birefringence": "0.126 (in HSE06, on the structure from r²SCAN)", "lowest_optical_vibration_at_Γ_in_cm⁻¹": "98 (in r²SCAN)", "highest_vibration_at_Γ_without_the_longitudinal_shift_in_cm⁻¹": "874 (in r²SCAN)", "highest_vibration_at_Γ_with_the_longitudinal_shift_in_cm⁻¹": 897}, "notes_on_the_results": {"notes": ["Electronic permittivity ε∞, with the ions held: 4.78 along b, and from 4.84 to 5.34 in the plane of a and c, with a mean of 4.99. Well below the gap and above the vibrations, the mean gives a refractive index of 2.233, and the birefringence is 0.126.", "Born charges in e, as means over directions: Ni +2.49 (principal values +2.20, +2.35 and +2.92), W +6.71 (principal values +5.71, +6.40 and +8.03), O1 −2.17 (principal values −4.23, −1.40 and −0.90), O2 −2.43 (principal values −3.90, −2.40 and −0.98).", "Static permittivity, with the ions free and the cell held: 12.2 along b, and from 11.9 to 20.6 in the plane of a and c, with a mean of 14.9. Of the 9.94 that the ions add to the mean, 2.17 comes from the vibration at 261 cm⁻¹ (kinetic energy 66% O, 18% Ni and 16% W), 1.22 from that at 332 cm⁻¹ (87% O and 10% W) and 1.22 from that at 549 cm⁻¹ (89% O and 11% W). The lowest vibration that adds 0.1 or more is at 185 cm⁻¹ (48% Ni, 27% O and 25% W), and adds 0.47. The polar vibrations' mean frequency, weighted by what each adds and taken over inverse squares, is 304 cm⁻¹.", "Optical vibrations at Γ, without the longitudinal shift, run from 98 to 874 cm⁻¹, and number 33. The lowest one's kinetic energy is 88% W, and the highest one's 97% O. With the field that a long polar wave brings, the highest frequency in any direction is 897 cm⁻¹, and that vibration's kinetic energy is 89% O and 10% W.", "For comparison, the crystal was relaxed again and calculated wholly in PBEsol, with a U of 6.2 eV on Ni and 6.2 eV on W. Its volume there is 1.3% larger. That gives a mean electronic permittivity of 5.44 and a static one of 15.3, with the lowest vibration at 101 cm⁻¹."]}, "run_times": {"this_calculation": ["Our DFT code, r²SCAN single point (24 atoms, 36 k-points, spin-polarised): 15 s on 4 vCPUs (AMD EPYC).", "Our DFT code, r²SCAN single point (24 atoms, 150 k-points, spin-polarised): 36 s on 16 vCPUs (Intel Xeon).", "Our DFT code, r²SCAN relaxation (24 atoms, 36 k-points, spin-polarised, 9 steps): 33 s on 16 vCPUs (AMD EPYC).", "Our DFT code, r²SCAN single point with band energies, 2 runs (24 atoms, 150 k-points, spin-polarised): 31 s (bands at 93 k-points) and 38 s (bands at 37 k-points) on 16 vCPUs.", "Our DFT code, r²SCAN finite-difference Γ-point phonons with their ground state (24 atoms, 75 k-points, spin-polarised): 14 min on 16 vCPUs (AMD EPYC).", "Our DFT code, r²SCAN single point with Berry-phase polarisation, 19 runs (24 atoms, 120 k-points, spin-polarised): 61 s to 5.2 min each on 16 vCPUs, summing to 46 min.", "Our DFT code, HSE06 single point (24 atoms, 18 k-points, spin-polarised): 2.1 min on 16 vCPUs (AMD EPYC).", "Our DFT code, HSE06 DFPT permittivity and Born charges with their ground state (24 atoms, 18 k-points, spin-polarised): 13 min on 32 vCPUs (Intel Xeon).", "Our DFT code, PBEsol+U single point (24 atoms, 36 k-points, spin-polarised): 14 s on 4 vCPUs (AMD EPYC).", "Our DFT code, PBEsol+U single point (24 atoms, 150 k-points, spin-polarised): 28 s on 16 vCPUs (AMD EPYC).", "Our DFT code, PBEsol+U relaxation (24 atoms, 36 k-points, spin-polarised, 6 steps): 26 s on 16 vCPUs (AMD EPYC).", "Our DFT code, PBEsol+U single point with band energies, 3 runs (24 atoms, 150 k-points, spin-polarised): from 19 s (bands at 10 k-points) to 60 s (bands at 55 k-points) on 16 vCPUs, summing to 1.7 min.", "Our DFT code, PBEsol+U DFPT Γ-point phonons, permittivity and Born charges with their ground state (24 atoms, 36 k-points, 144-point k-mesh for the field's response in a reduced basis, spin-polarised): 18 min on 16 vCPUs (AMD EPYC).", "Together these used 30 vCPU-hours."]}}